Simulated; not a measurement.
{"formula": "Mg2Si", "space_group": "Fm-3m", "property": "quasiparticle band gap", "method": {"name": "G₀W₀ from r²SCAN, without phonons or spin–orbit coupling", "program": "dft", "known_error": "In our tests on 44 semiconductors without heavy atoms, none an oxide, G₀W₀ from r²SCAN missed the measured band gap by 0.15 eV on average, and was more often too wide."}, "notes": ["The DFT code gives the quasiparticle levels, and our own scripts extrapolate them in plane waves and k-points and interpolate them onto a denser mesh of k-points."], "structure": {"cell": {"a": 6.338}, "sites": [["Mg", "8c", 0.25, 0.25, 0.25], ["Si", "4a", 0, 0, 0]], "relaxed_in": "r²SCAN", "starting_structure": "a measured one from the Crystallography Open Database"}, "values": {"band_gap_eV": 0.77, "gap_type": "indirect", "valence_top_at": "Γ", "conduction_bottom_at": "X", "least_direct_gap_eV": 2.68, "least_direct_gap_at": "Γ", "numerical_error_eV": 0.07, "quasiparticle_weight_at_valence_top": 0.75, "quasiparticle_weight_at_conduction_bottom": 0.77, "gap_between_the_same_states_in_r²SCAN_eV": 0.44, "gap_between_the_same_states_with_bare_exchange_eV": 4.5}, "measured": ["The measured band gap is 0.78 eV, an indirect gap, extrapolated to 0 K, from electrical measurements, taken here to be of the form with space group Fm-3m (quoted by Koenig et al., Journal of Physics and Chemistry of Solids, 1961).", "The measured least direct gap is about 2.17 eV, at 77 K, by reflectivity (quoted by Solet and Pandey, arXiv:2401.05296, 2024).", "A measured gap includes the effects of vibrations and of spin–orbit coupling, which usually narrow it, and an optical one is lower again by the exciton's binding. Where the gap is indirect, a value that isn't said to be direct or indirect may be the lowest direct gap.", "Measured: band gap 0.77 eV (cubic).", "Measured: smallest direct gap 2.27 eV (antifluorite, E0 transition at k = 0, tentative assignment, electroreflectance).", "Measured: smallest direct gap 2.1 eV (fluorite, Γ15 to Γ1 transition, from optical spectra).", "Measured: smallest direct gap 2.17 eV."], "ground_state": {"method": "r²SCAN", "program": "dft", "energy_above_hull_meV_per_atom": 0, "band_gap_eV": 0.44, "magnetic_order": "none"}, "notes_on_the_results": {"notes": ["On 343 k-points, with the screening and the empty bands cut off at 100 eV, G₀W₀'s gap is an unconverged 0.62 eV. Extrapolating the mesh, from 128 and 343 points, changes that by −0.01 eV. Extrapolating the basis, by runs with harder PAW files and cutoffs of up to 600 eV on a coarser mesh, changes it by +0.17 eV. The numerical error is about ±0.07 eV, mostly from the basis."]}, "run_times": {"this_property": ["G₀W₀@r²SCAN quasiparticle energies with their ground state, 6 runs (3 atoms): from 2 s (2×2×2 k-mesh, 157 bands, 100 eV screening cutoff) to 4.8 min (2×2×2 k-mesh, 2,136 bands, 600 eV screening cutoff) on 4 vCPUs (Intel Xeon), summing to 8.2 min.", "r²SCAN single point with band energies (3 atoms, 7×7×7 k-mesh, bands at 24 k-points): 1 s on 4 vCPUs (Intel Xeon).", "Together these used 33 vCPU-minutes."]}}